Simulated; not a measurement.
{"formula": "Rb2CoSe2", "space_group": "Ibam", "property": "electronic permittivity and Born charges", "method": {"name": "HSE06 perturbation theory, with the ions held, on the structure from r²SCAN+rVV10, in its magnetic order", "program": "dft", "known_error": "In our tests of HSE06 on 15 magnetic insulators, beside four in which it gave no value or didn't finish, the electronic permittivity was typically 6% from the measured one, and no crystal's mean error was much over 10%, except in two compounds of Eu, whose values were 20 and 51% too high."}, "notes": ["The indices and the reflectance, at normal incidence, hold well below the gap and above the vibrations, and the polarisability is by Clausius and Mossotti's relation. A single permittivity is a mean over directions, and the single index and the reflectance follow from the mean electronic permittivity. The principal indices are listed lowest first, and the birefringence is their spread.", "Tensors have x along a and y in the plane of a and b, and a Born tensor is that of the atom at its site's listed position, with a row for each direction of the field.", "The structure's stability wasn't tested in HSE06.", "The remaining notes are on the crystal's structure and ground state.", "Without a U, the gap in r²SCAN+rVV10 of a compound with moments on an open d shell can be several times too narrow.", "r²SCAN+rVV10 can choose the wrong magnetic order, or give one to a crystal that really has none."], "values": {"electronic_permittivity": 4.03, "refractive_index": 2.01, "principal_refractive_indices": [1.922, 1.922, 2.167], "birefringence": 0.245, "reflectance_below_the_gap": 0.112, "electronic_polarisability_Å3_per_formula_unit": 18.6, "electronic_permittivity_tensor": [[3.7, 0, 0], [0, 3.69, 0], [0, 0, 4.7]], "born_charges_e": [{"site": "Rb", "mean": 1.16, "tensor": [[1.21, 0.23, 0], [0.11, 1.18, 0], [0, 0, 1.09]]}, {"site": "Co", "mean": 1.47, "tensor": [[0.99, 0, 0], [0, 1.02, 0], [0, 0, 2.41]]}, {"site": "Se", "mean": -1.9, "tensor": [[-1.7, -0.5, 0], [-0.47, -1.69, 0], [0, 0, -2.29]]}]}, "structure": {"cell": {"a": 7.102, "b": 13.575, "c": 6.419}, "sites": [["Rb", "8j", 0.166, 0.3538, 0], ["Co", "4a", 0, 0, 0.25], ["Se", "8j", 0.1782, 0.099, 0]], "relaxed_in": "r²SCAN+rVV10", "starting_structure": "a calculated one from the Materials Project"}, "ground_state": {"method": "r²SCAN+rVV10", "program": "dft", "energy_above_hull_meV_per_atom": 0, "magnetic_order": "antiferromagnetic"}, "run_times": {"this_property": ["HSE06 single point (10 atoms, 16 k-points, spin-polarised): 75 s on 16 vCPUs (Intel Xeon).", "HSE06 DFPT permittivity and Born charges with their ground state (10 atoms, 16 k-points, further k-points of its own for the field's response, spin-polarised): 5.0 min on 32 vCPUs (Intel Xeon).", "Together these used 3.0 vCPU-hours."]}}